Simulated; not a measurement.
{"formula": "RhIr", "space_group": "R-3m", "property": "plasma frequency and Fermi velocity", "method": {"name": "r²SCAN", "program": "The DFT code and BoltzTraP2 26.3.1", "known_error": "In our tests on 28 metals, its plasma frequencies missed the measured ones by 13% in the median and were mostly too high, most of all in the magnets Fe and FeSn, at 1.7 and 2.6 times the measured."}, "notes": ["BoltzTraP2 interpolated the bands from 663 irreducible k-points. The sums over the Fermi surface are at 300 K, without spin–orbit coupling. The plasma frequency is Drude's, unscreened. All electrons are taken to have one mean free path λ, which isn't calculated. Correlations that make electrons heavier are left out."], "structure": {"cell": {"a": 2.702, "c": 13.234}, "sites": [["Rh", "3a", 0, 0, 0], ["Ir", "3b", 0, 0, 0.5]], "relaxed_in": "r²SCAN", "starting_structure": "a calculated one from the Materials Project"}, "values": {"plasma_frequency_eV": 9.76, "rms_fermi_velocity_1e5_m_per_s": 6.95, "resistivity_times_mean_free_path_1e-16_ohm_m2": 3.72, "lowest_plasma_frequency_eV": 9.43, "highest_plasma_frequency_eV": 9.93, "resistivity_times_mean_free_path_along_best_axis_1e-16_ohm_m2": 3.59, "resistivity_times_mean_free_path_along_worst_axis_1e-16_ohm_m2": 4.0}, "ground_state": {"method": "r²SCAN", "program": "dft", "energy_above_hull_meV_per_atom": 2, "magnetic_order": "none"}, "notes_on_the_results": {"notes": ["The plasma frequency is 9.93 eV in the ab plane and 9.43 along c, with a root mean square of 9.76.", "The resistivity times λ is 3.59 × 10⁻¹⁶ Ω m² in the ab plane and 4.00 along c, with a harmonic mean of 3.72."]}, "run_times": {"this_property": ["r²SCAN single point with band energies, 3 runs (2 atoms, 1,728 k-points): from 7 s (bands at 290 k-points) to 10 s (bands at 663 k-points) on 4 vCPUs (AMD EPYC), summing to 24 s.", "BoltzTraP2, band interpolation and Boltzmann transport, 2 runs (2 atoms, 7 bands): 15 s (290 irreducible k-points) and 18 s (663 irreducible k-points) on 4 vCPUs (AMD EPYC).", "Together these used 3.8 vCPU-minutes."]}}